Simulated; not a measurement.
{"formula": "BaP", "space_group": "P-62m", "property": "spin–orbit splittings at the band edges", "method": {"name": "r²SCAN with spin–orbit coupling", "program": "dft", "known_error": "In our tests on 11 semiconductors with no atom heavier than tellurium, r²SCAN's split-off energies were typically 5% under the measured ones (in Carrier and Wei, arXiv:cond-mat/0403409), while its gaps are usually too narrow, and its spin splittings have had only one test against measurement (Sakano et al., arXiv:1205.3005)."}, "notes": ["The bands, and so the gap, were made self-consistent with spin–orbit coupling, with no atom moved."], "caution": "The crystal's structure or ground state is in some doubt; see the notes after the results.", "values": {"r²SCAN_gap_without_the_coupling_eV": 0.87, "r²SCAN_gap_with_the_coupling_eV": 0.84, "valence_top_at": "A", "conduction_bottom_at": "A", "valence_spin_splitting_meV": 0, "valence_spin_splitting_coefficient_α_eV_Å": "under 0.05", "conduction_spin_splitting_meV": 0, "conduction_spin_splitting_coefficient_α_eV_Å": "under 0.05"}, "structure": {"cell": {"a": 8.471, "c": 6.382}, "sites": [["Ba", "3f", 0.3006, 0, 0], ["Ba", "3g", 0.6375, 0, 0.5], ["P", "2e", 0, 0, 0.3252], ["P", "4h", "1/3", "2/3", 0.1799]], "relaxed_in": "r²SCAN+rVV10", "starting_structure": "a calculated one from the Open Quantum Materials Database"}, "ground_state": {"method": "r²SCAN+rVV10", "program": "dft", "energy_above_hull_meV_per_atom": 3, "magnetic_order": "none"}, "notes_on_the_results": {"notes": ["Without the coupling, neither edge is a threefold level that lies clear of the other bands, so no split-off energy is given.", "Spins at the valence edge: the band's two branches lie within 1 meV of each other. Near A they have no splitting that is linear in k, or one with a coefficient under 0.05 eV Å.", "Spins at the conduction edge: the band's two branches lie within 1 meV of each other. Near A they have no splitting that is linear in k, or one with a coefficient under 0.05 eV Å.", "The remaining notes are on the crystal's structure and ground state.", "At its size, the gap in r²SCAN+rVV10 is typically 20 to 40% too narrow, by our tests, and can be under half the real one."]}, "run_times": {"this_property": ["r²SCAN single point, 2 runs (12 atoms): 15 s (36 k-points) and 22 s (150 k-points) on 4 vCPUs (AMD EPYC).", "r²SCAN single point with band energies (12 atoms, 80 k-points, bands at 64 k-points): 13 s on 16 vCPUs (AMD EPYC).", "r²SCAN single point with band energies, 2 runs (12 atoms, 80 k-points): 16 s (bands at 11 k-points) and 20 s (bands at 14 k-points) on 4 vCPUs (AMD EPYC).", "r²SCAN+SOC single point with band energies (12 atoms, 80 k-points, with a search for the band edges over many further k-points): 43 s on 16 vCPUs (AMD EPYC).", "Together these used 20 vCPU-minutes."]}}